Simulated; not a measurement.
{"step": "H in the O vacancy → the vacancy + H on a nearby anion, in a cell of charge +1", "site": "a vacancy of O", "place": "3.0 Å into the amorphous HfO₂ from interface 1, the Ga face, (0001), of GaN under HfO₂", "stack": "HfO₂ on GaN(0001)", "series": ["the step H in the O vacancy → the vacancy + H on a nearby anion, in a cell of charge +1, at the O vacancy of amorphous HfO₂ in a stack of HfO₂ on GaN(0001), by its depth at interface 1, the Ga face, (0001), of GaN under HfO₂"], "model": "The clean cell has 263 atoms and is 11.5 × 11.5 Å in the plane. It repeats 13 Å of GaN and 10 Å of amorphous HfO₂, with no vacuum. The cell is a periodic stack of 13 Å of GaN(0001), at its own r²SCAN lattice in the plane, and 10 Å of amorphous HfO₂, of about 9.7 g/cm³. The channel's two faces have 14 Ga–O, 12 N–Hf, 3 N–H and 1 Ga–H bonds. The film has just enough oxygen to close every shell. The learned potentials NEP89 and PET-MAD melted the film and cooled it over about 110 ps, with restraints that kept the faces' chosen bonds, the layers and a small dipole, and kept it from crystallising. It was chosen from several such quenches for a clean gap and a weak field in the channel, in r²SCAN. r²SCAN made and undid 12 defects in it, to let it settle, and relaxed its atoms and its period. A real interface has many local structures, and this is only one model.", "method": "Plane-wave PAW DFT in our DFT code, with waves that fade out about a cutoff of 510 eV and end at 561, the one k-point (¼, ¼, ¼) and 0.01 eV of Gaussian smearing. A model of springs sketched routes for this step, with its possible partners and the sides from which they meet. A learned potential followed those, and proposed 4 routes. The meta-GGA r²SCAN took a single point at each one's top, and relaxed the ends of the lowest 3, with all atoms free in a fixed lattice. It ran a climbing-image nudged elastic band of five inner images on 1 of them. The screened hybrid HSE06 then relaxed that route's ends and band again. The values in the double range-separated hybrid HISS are single points on HSE06's structures. A charge's periodic images are removed by this study's own solution of Komsa and Pasquarello's model for layered dielectrics. A band edge is the bulk's in the same functional, lined up by the potential in its layer. Every functional's start, top and end were solved with a search for lower electronic states. This is one step at one site of one model, and another mechanism can be lower. The energies have no vibrations, tunnelling or temperature.", "known_errors": "Against 10 measured activation energies of H₂'s reaction with dangling bonds and of the H's loss, with zero-point terms, HSE06 was 0.35 eV off on average (16% of their size). That missed our marks, but beat predicting no change between like cases. The others' mean misses were: HISS 0.36 eV (17%), r²SCAN 0.39 eV (18%). At the Si and Ge of a channel, its barriers counted from H₂ in the gas were on average 0.33 eV too low (21%), and its energies to free an H atom 0.48 eV too high (18%). Some of the measured barriers count from H₂ dissolved in the oxide, which could move that first error by 0.1 eV (6%) either way. Those are all in Si, SiGe, SiC or SiO₂, and no other material's, passivant's or step's energy was checked. In 162 cases drawn at random, a wider search from another seed found a top over 0.1 eV lower in r²SCAN for 11, by up to 1.05 eV (65% of its barrier). In 124 cases, VASP's r²SCAN barrier on the same structures differed by 0.01 eV on average (0.9%).", "notes": ["In r²SCAN another route's end, with the products placed otherwise, lies 0.53 eV under this one's, so the barrier from there is that much higher."], "conventions": "The reaction energy is the end's less the start's. Each is this route's own local minimum, with the reactants or the products side by side, and their lowest form can lie well under it. Atoms keep their numbers in the clean stack, but for added ones and the site's own H, which follow those, and z runs across the layers. Each near atom is given in one periodic image, so a bond may cross the cell's edge. An IAO charge is an atom's charge in our DFT code's intrinsic atomic orbitals. This thin cell's gap is wider than the bulk's, so it can hold a carrier on atoms that it would leave in a thick layer.", "bonds_in_HSE06": {"broken": ["Hf181–O229", "Hf181–H264", "Hf201–O210", "Hf224–H264"], "formed": ["O229–H264"]}, "barrier_eV": {"HSE06": 2.96, "HISS": 3.18, "r²SCAN": 3.0}, "reverse_barrier_eV": {"HSE06": 0.36, "HISS": 0.44, "r²SCAN": 0.28}, "reaction_energy_eV": {"HSE06": 2.6, "HISS": 2.74, "r²SCAN": 2.72}, "agreement_of_the_functionals": {"spread_of_the_barrier": "0.22 eV, or 7% of HSE06's barrier", "all_give_the_reaction_energy_one_sign": true}, "paths": {"HSE06": {"distance_along_it_angstrom": [0.0, 0.8, 1.43, 2.2, 3.03, 3.86, 4.72], "uncorrected_energy_eV": [0.0, 0.13, 0.97, 2.96, 2.69, 2.7, 2.6], "lengths_angstrom": {"Hf181–O229": [2.43, 2.73, 2.77, 2.63, 2.44, 2.76, 3.15], "Hf181–H264": [2.04, 1.96, 1.98, 2.22, 2.73, 3.37, 4.04], "Hf201–O210": [2.76, 2.86, 2.92, 2.97, 3.03, 3.06, 3.07], "Hf224–H264": [1.95, 1.9, 1.87, 2.04, 2.35, 2.37, 2.52], "O229–H264": [2.52, 2.31, 1.87, 1.06, 0.99, 0.98, 1.0]}}, "r²SCAN": {"distance_along_it_angstrom": [0.0, 0.69, 1.47, 2.2, 2.92, 3.68, 4.53], "uncorrected_energy_eV": [0.0, 0.1, 1.23, 3.0, 2.78, 2.79, 2.72], "lengths_angstrom": {"Hf181–O229": [2.44, 2.67, 2.72, 2.56, 2.45, 2.72, 3.11], "Hf181–H264": [2.04, 1.96, 1.98, 2.25, 2.73, 3.31, 3.99], "Hf201–O210": [2.71, 2.81, 2.9, 2.95, 3.01, 3.05, 3.06], "Hf224–H264": [1.95, 1.9, 1.87, 2.07, 2.35, 2.37, 2.51], "O229–H264": [2.51, 2.34, 1.79, 1.05, 1.0, 0.98, 1.0]}}}, "hydrogen's_vibrations_in_r²SCAN": {"moving_atoms_with_all_others_held": ["H264"], "harmonic_modes_per_cm": {"start": [743, 1096, 1660], "top": [218, 1355, 2091], "end": [966, 1145, 2928]}, "note": "The top's unstable mode needs atoms that are held here, so it isn't among these, and the top's zero-point term keeps a mode too many.", "zero_point_energy_to_add_eV": {"barrier": {"H": 0.01, "D": 0.007}, "reverse_barrier": {"H": -0.085, "D": -0.06}, "reaction_energy": {"H": 0.096, "D": 0.068}}}, "rates": {"about": "Estimates as (kT/h) exp(−barrier/kT), with any zero-point term above, and with no entropy or tunnelling. They are for atoms that already lie as at that end, so the supply of a reactant isn't in them. A barrier under 0.15 eV has none, nor has a path with no top between its ends, or an end that is held or that lies over a dip. The isotope ratio is from the harmonic partition functions of the modes above. An error of 0.1 eV is a factor of 18 at 125 °C, and of 6 at 400 °C.", "forward at 125 °C": {"log10_per_second": {"HSE06": -24.7, "HISS": -27.5, "r²SCAN": -25.2}, "spread_in_decades": 2.8, "rate_over_that_with_D_for_every_moving_H": 0.8}, "forward at 400 °C": {"log10_per_second": {"HSE06": -9.1, "HISS": -10.7, "r²SCAN": -9.4}, "spread_in_decades": 1.6, "rate_over_that_with_D_for_every_moving_H": 0.9}, "reverse at 125 °C": {"log10_per_second": {"HSE06": 9.4, "HISS": 8.4, "r²SCAN": 10.5}, "spread_in_decades": 2.1, "rate_over_that_with_D_for_every_moving_H": 1.7}, "reverse at 400 °C": {"log10_per_second": {"HSE06": 11.1, "HISS": 10.5, "r²SCAN": 11.7}, "spread_in_decades": 1.2, "rate_over_that_with_D_for_every_moving_H": 1.3}}, "electrons_in_HSE06": {"gap of GaN, eV": 3.21, "start": {"iao_charges": {"H264": -0.29, "Hf224": 1.49, "Hf181": 1.47, "Hf172": 1.54, "O229": -0.78}, "localised orbitals over the valence edge of GaN": [{"eV": 4.57, "spin": "both", "filling": 0.0, "largest_shares": {"Hf181": 0.1, "Hf224": 0.08, "H264": 0.06, "Hf221": 0.05}}]}, "top": {"iao_charges": {"H264": 0.25, "Hf224": 1.27, "Hf181": 1.29, "Hf172": 1.49, "O229": -0.78}, "localised orbitals over the valence edge of GaN": [{"eV": 1.81, "spin": "both", "filling": 1.0, "largest_shares": {"H264": 0.22, "Hf224": 0.19, "Hf181": 0.15, "O229": 0.08}}, {"eV": 4.6, "spin": "both", "filling": 0.0, "largest_shares": {"Hf181": 0.09, "Hf224": 0.08, "Hf172": 0.07, "O199": 0.04}}]}, "end": {"iao_charges": {"H264": 0.37, "Hf224": 1.26, "Hf181": 1.25, "Hf172": 1.45, "O229": -0.76}, "localised orbitals over the valence edge of GaN": [{"eV": 1.98, "spin": "both", "filling": 1.0, "largest_shares": {"Hf224": 0.29, "Hf181": 0.25, "Hf172": 0.07, "O219": 0.06}}, {"eV": 4.28, "spin": "both", "filling": 0.0, "largest_shares": {"Hf181": 0.18, "Hf224": 0.16, "Hf172": 0.08, "O199": 0.06}}]}}, "ends_in_HSE06": {"start": [{"atom": "H264", "bonds_angstrom": {"Hf224": 1.948, "Hf181": 2.041}, "bond_angles_degrees": [102.6]}, {"atom": "Hf224", "bonds_angstrom": {"H264": 1.948, "O160": 2.014, "O159": 2.032, "O163": 2.044, "O229": 2.051, "O219": 2.243}}, {"atom": "Hf181", "bonds_angstrom": {"O209": 1.97, "O257": 2.039, "H264": 2.041, "O199": 2.191, "O186": 2.222, "O219": 2.241, "O229": 2.434}}, {"atom": "Hf172", "bonds_angstrom": {"O164": 1.938, "O241": 2.037, "O180": 2.038, "O232": 2.04, "O199": 2.095}}, {"atom": "O229", "bonds_angstrom": {"Hf224": 2.051, "Hf236": 2.199, "Hf201": 2.404, "Hf181": 2.434}, "bond_angles_degrees": [87.5, 94.2, 96.4, 103.7, 141.1, 145.1]}], "end": [{"atom": "H264", "bonds_angstrom": {"O229": 1.001}}, {"atom": "Hf224", "bonds_angstrom": {"O160": 2.01, "O163": 2.011, "O159": 2.138, "O219": 2.181, "O229": 2.196}}, {"atom": "Hf181", "bonds_angstrom": {"O209": 1.974, "O199": 2.095, "O257": 2.099, "O186": 2.2, "O219": 2.263}}, {"atom": "Hf172", "bonds_angstrom": {"O164": 1.929, "O241": 2.04, "O232": 2.053, "O180": 2.082, "O199": 2.1}}, {"atom": "O229", "bonds_angstrom": {"H264": 1.001, "Hf224": 2.196, "Hf201": 2.29, "Hf236": 2.297}, "bond_angles_degrees": [84.8, 97.1, 98.0, 101.8, 110.4, 145.5]}]}, "near_atoms_in_HSE06_angstrom": {"start": {"H264": [1.25, 1.11, -0.29], "O229": [0.06, -1.06, 0.16], "Hf224": [1.11, -0.42, -1.48], "O209": [-0.21, 0.63, 2.17], "Hf181": [1.61, 0.24, 1.52], "O193": [-1.75, 1.26, 0.37], "Hf236": [-1.74, -0.58, 1.32], "O160": [-0.12, 0.89, -2.37], "O219": [2.73, -0.95, -0.02], "Hf228": [-1.32, 2.3, -1.31], "O159": [0.6, -2.22, -2.28], "O195": [-2.13, -2.41, 0.16], "Hf201": [-0.41, -3.23, -0.77], "O232": [-0.21, 3.32, 0.14], "O199": [2.18, 2.34, 1.28], "O257": [2.08, -1.38, 2.66], "O155": [-2.34, -1.54, -2.4], "O175": [1.28, -3.51, 0.48], "O218": [-3.76, -0.3, 0.09], "O163": [2.88, 0.02, -2.42], "Hf172": [1.75, 3.55, -0.37], "Hf221": [3.04, -2.63, 1.3], "O186": [3.59, 0.87, 2.31], "O164": [1.55, 3.43, -2.3], "Hf238": [-3.8, -1.99, -1.22], "O210": [-1.03, -4.09, 1.78], "Ga144": [0.73, -2.15, -4.23], "O205": [2.31, 0.89, 4.3], "O241": [3.72, 3.18, -0.71]}, "top, those over 0.1 Å from the start": {"H264": [0.0, 0.0, 0.0], "O229": [-0.13, -1.05, 0.08], "Hf224": [1.26, -0.32, -1.57], "Hf236": [-1.89, -0.61, 1.41], "Hf201": [-0.5, -3.18, -0.89], "O155": [-2.27, -1.64, -2.35], "O175": [1.17, -3.44, 0.46], "O163": [3.0, 0.14, -2.44], "O210": [-1.1, -4.14, 1.85]}, "end, those over 0.1 Å from the start": {"H264": [-1.16, -0.91, -1.12], "O229": [-0.48, -1.0, -0.39], "Hf224": [1.25, -0.26, -1.53], "O209": [-0.22, 0.55, 2.0], "Hf181": [1.67, 0.38, 1.46], "O193": [-1.9, 1.3, 0.4], "Hf236": [-1.88, -0.61, 1.39], "O159": [0.7, -2.18, -2.29], "O195": [-2.2, -2.54, 0.23], "Hf201": [-0.48, -3.22, -0.93], "O155": [-2.24, -1.59, -2.29], "O175": [1.11, -3.39, 0.5], "O163": [2.99, 0.13, -2.44], "Hf221": [2.94, -2.6, 1.31], "Hf238": [-3.83, -2.05, -1.15], "O210": [-1.14, -4.22, 1.89]}}, "run_times": ["r²SCAN relaxation in our DFT code (263 atoms): 176 s on 16 vCPUs (AMD EPYC).", "r²SCAN single point with a search for lower states in our DFT code, 4 runs (263 atoms): 182 to 447 s each on 32 vCPUs (AMD EPYC).", "sketches of the reaction's routes from a model of springs: 5 s on 2 vCPUs (AMD EPYC).", "searches for saddles and their ends with a learned potential, and not DFT (263 atoms): 22 s on one shared H100.", "r²SCAN single point in our DFT code, 4 runs (263 atoms): 75 to 474 s each on 16 vCPUs (AMD EPYC, Intel Xeon).", "r²SCAN relaxation of a reaction's end in our DFT code, 6 runs (263 atoms): 155 to 544 s each on 16 vCPUs (AMD EPYC, AMD EPYC 9755, Intel Xeon).", "r²SCAN elastic band in our DFT code (263 atoms): 853 s on 32 vCPUs (AMD EPYC).", "HSE06 relaxation in our DFT code (263 atoms): 33 s on one H200.", "HSE06 single point with a search for lower states in our DFT code, 4 runs (263 atoms): 1,140 to 3,238 s each on 32 vCPUs (AMD EPYC, Intel Xeon).", "HSE06 relaxation of a reaction's end in our DFT code, 2 runs (263 atoms): 568 to 941 s each on 32 vCPUs (AMD EPYC 9755, Intel Xeon).", "HSE06 elastic band in our DFT code (263 atoms): 152 s on one H100.", "HISS single point with a search for lower states in our DFT code, 4 runs (263 atoms): 1,463 to 1,948 s each on 32 vCPUs (AMD EPYC).", "r²SCAN displacements of hydrogen in our DFT code, 3 runs (263 atoms): 290 to 518 s each on 16 vCPUs (AMD EPYC, Intel Xeon)."]}